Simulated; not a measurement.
{"material": "amorphous Hf₅₁Si₂₄Y₁₉La₆ oxide", "nominal_atomic_percent": {"Hf": 17.74, "La": 2.09, "O": 65.22, "Si": 8.35, "Y": 6.61}, "how_its_cells_were_made": "The learned potential PET-MAD-S 1.6 cooled 6 melts of about 100 atoms (starting temperature 4100 to 4500 K) at 90 to 98 K/ps, with its pressure corrected to DFT's, to 45% of their starting temperature, and then to 300 K in a few ps. VASP, in r²SCAN+rVV10 without spin, then relaxed each glass's atoms and volume at 0 K. Springs kept the hot anions from pairing. So fast a quench leaves more disorder than a real glass has, and the composition may really crystallise or unmix.", "cell": "Number 3 of 6. One cell's values scatter about the glass's.", "atoms_in_the_cell": {"Hf": 18, "La": 1, "O": 66, "Si": 9, "Y": 7}, "structure": {"method": "A learned potential's quench, last relaxed in r²SCAN+rVV10 by our DFT code.", "cubic_cell_side_angstrom": 11.025, "positions_angstrom": {"Hf": [[0.97, 8.9, 5.44], [11.01, 7.07, 9.25], [0.92, 5.99, 6.47], [2.46, 5.47, 10.98], [3.5, 0.46, 0.35], [7.48, 6.6, 1.78], [2.65, 0.14, 8.11], [1.97, 5.38, 3.55], [8.44, 10.28, 4.75], [7.27, 7.09, 8.99], [8.65, 1.51, 10.14], [5.53, 1.88, 8.94], [3.06, 2.77, 5.09], [10.57, 2.51, 4.66], [5.5, 1.09, 2.94], [10.52, 0.79, 7.46], [2.51, 11.02, 3.43], [7.12, 4.07, 4.45]], "La": [[0.54, 2.93, 1.38]], "O": [[8.72, 3.23, 5.14], [10.07, 5.49, 5.98], [1.07, 9.6, 3.38], [4.41, 4.54, 10.62], [7.55, 8.31, 4.57], [6.91, 2.76, 10.1], [5.84, 7.94, 2.26], [4.08, 1.18, 4.28], [1.47, 5.44, 1.63], [5.05, 3.87, 8.16], [7.48, 7.29, 6.97], [0.23, 5.18, 8.27], [3.35, 9.13, 7.67], [10.22, 5.95, 10.76], [7.18, 7.47, 11.01], [6.12, 8.77, 8.75], [3.51, 6.68, 3.22], [10.03, 9.02, 5.07], [1.02, 1.21, 8.74], [9.11, 8.12, 9.06], [5.2, 8.26, 5.9], [9.27, 10.48, 2.71], [4.87, 0.03, 8.26], [9.17, 7.58, 2.33], [2.93, 5.22, 8.66], [5.21, 10.05, 10.73], [6.32, 2.09, 7.11], [8.66, 9.7, 0.22], [3.64, 1.7, 9.71], [7.01, 0.36, 9.44], [9.13, 2.09, 8.31], [3.01, 9.72, 5.12], [4.92, 1.75, 1.09], [0.65, 6.88, 4.52], [0.39, 7.75, 7.34], [7.84, 5.61, 3.61], [7.3, 9.97, 6.39], [1.98, 0.88, 1.59], [1.47, 1.53, 4.37], [3.01, 1.93, 7.02], [7.04, 4.6, 6.51], [9.68, 2.0, 2.86], [1.02, 10.48, 6.84], [9.63, 3.33, 10.66], [3.86, 7.04, 0.63], [9.69, 0.66, 5.54], [5.29, 6.41, 8.94], [9.62, 10.77, 9.05], [5.61, 5.52, 1.99], [6.46, 2.87, 3.04], [2.69, 10.21, 9.99], [7.65, 1.04, 1.2], [1.83, 7.1, 10.0], [0.02, 2.7, 6.68], [6.83, 10.78, 3.46], [5.03, 3.66, 5.36], [2.58, 7.4, 5.98], [2.1, 4.51, 5.73], [0.29, 4.01, 3.58], [4.17, 10.58, 2.19], [3.04, 3.73, 3.32], [8.3, 5.25, 9.17], [7.97, 4.89, 0.78], [10.97, 8.86, 10.53], [1.63, 3.71, 10.56], [10.11, 0.94, 0.58]], "Si": [[9.12, 0.86, 1.89], [9.55, 9.43, 9.94], [5.83, 3.57, 6.76], [3.66, 8.6, 6.15], [6.82, 8.45, 6.04], [4.46, 5.07, 9.08], [9.06, 4.84, 10.59], [5.9, 10.24, 9.21], [4.62, 6.84, 2.07]], "Y": [[6.78, 9.7, 1.31], [10.6, 9.04, 1.74], [1.66, 3.28, 8.38], [6.03, 3.62, 0.92], [9.16, 4.07, 7.31], [3.73, 8.29, 9.72], [9.34, 6.95, 4.57]]}}, "density": {"method": "The volume that VASP's r²SCAN+rVV10 gave after the learned potential's quench.", "known_error": "It was 4% from the measured density (root mean square) in 45 oxide glasses and dense films.", "g_per_cm3": 6.55}, "thermal_conductivity": {"method": "Calculated by the harmonic theory of Allen and Feldman, in r²SCAN+rVV10 without spin, by our plane-wave PAW DFT code. That relaxed the cell's atoms again at its volume, to 0.003 eV/Å, and found its force constants by perturbation theory, at 500 eV and Γ. They were interpolated to 4×4×4 wavevectors, with the long-ranged forces of the Born charges. A mode's diffusivity sums its couplings to the others by the heat flux, and we gave that sum's delta function a Gaussian's standard deviation of 1.2 meV, which is four spacings of the lower half of the modes. The modes have Bose–Einstein statistics, and the structure is frozen at every temperature. Anharmonicity, the long free paths of sound waves, any electrons' heat and a film's interfaces are left out.", "known_error": "It usually reads low, and it failed its check on films. For about 55 bulk oxide glasses at room temperature, it gave a median 0.8 of the measured value, and 0.65 to 1.1 for eight in ten. About a quarter of those were measured as diffusivities, which we multiplied by our own heat capacities. For 19 oxide and nitride films the median was 0.8 too, but that range was 0.5 to 1.6, and it predicted the changes between one laboratory's films no better than assuming none. In–Zn and In–Ga–Zn oxides read 0.45 to 0.75, and no oxide of Hf or Zr could be checked. Other temperatures are nearly unchecked, and the cold values can be much lower still, as Si₃N₄'s was at 100 K.", "at_300_k_w_per_m_k": 0.697, "along_x_y_and_z_at_300_k_w_per_m_k": [0.683, 0.711, 0.698], "by_temperature_w_per_m_k": {"100 K": 0.369, "150 K": 0.496, "200 K": 0.587, "250 K": 0.651, "300 K": 0.697, "400 K": 0.756, "500 K": 0.789, "600 K": 0.809}}, "dielectric_response": {"method": "Perturbation theory in r²SCAN+rVV10 by our DFT code, on a shifted 2×2×2 mesh, with the ions' part from the harmonic modes at Γ. One soft mode can dominate that part in a cell.", "known_error": "These weren't themselves checked against measurements. In 356 oxide cells both constants were a median 2% above those of a method in VASP, whose static constant erred by about 25% against measured oxides. That one was 1.6 to 1.8 times too high for five of nine films with much La or Zr, and only 0.4 to 0.6 of the four highest measured constants, those of Nb₂O₅, SrTa₂O₆, LaLuO₃ and a bismuth borate.", "electronic_dielectric_constant": 3.61, "static_dielectric_constant": 14.2, "mean_born_charges_e": {"Hf": 4.8, "La": 4.02, "O": -2.23, "Si": 3.3, "Y": 3.84}}, "run_times": ["r²SCAN+rVV10 relaxation, perturbation theory with a field and Allen–Feldman sums in our DFT code (101 atoms): 747 s on 16 vCPUs (AMD EPYC)."]}